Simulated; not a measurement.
{"formula": "C15H19NO", "space_group": "P-1", "property": "effective masses", "method": {"name": "r²SCAN+rVV10 without spin–orbit coupling or phonons, as the bare bands' conductivity masses, averaged over each edge's carriers at 300 K", "program": "The DFT code and BoltzTraP2 26.3.1"}, "notes": ["A carrier's mass is the harmonic mean over directions.", "The distance to the next band is the least at one k-point, among the states within 0.1 eV of the edge.", "A density-of-states mass gives the effective density of states at 300 K, and can lie under the conductivity mass where a band isn't parabolic.", "Values are capped at 50 mₑ. A heavier mass is only rough, and the interpolation's noise can make it far too light.", "Coordinates of k are in the reciprocal axes of the conventional cell.", "The remaining notes are on the crystal's structure and ground state.", "In a crystal of molecules, the gap in r²SCAN+rVV10 was typically 35 to 45% narrower than by G₀W₀ in our tests."], "structure": {"cell": {"a": 6.769, "b": 7.284, "c": 14.163, "alpha": 98.99, "beta": 92.55, "gamma": 117.08}, "sites": [["C", "2i", -0.0148, 0.2453, 0.0231], ["C", "2i", 0.0163, 0.2531, 0.2676], ["C", "2i", 0.0841, 0.4105, 0.2015], ["C", "2i", 0.1011, 0.5259, 0.8111], ["C", "2i", 0.0938, 0.3128, 0.3619], ["C", "2i", 0.1106, 0.2989, 0.1076], ["C", "2i", 0.1624, 0.3164, 0.5195], ["C", "2i", 0.2414, 0.529, 0.4093], ["C", "2i", 0.2823, 0.535, 0.5045], ["C", "2i", 0.3148, 0.696, 0.3513], ["C", "2i", 0.316, 0.6049, 0.246], ["C", "2i", 0.3509, 0.9321, 0.1966], ["C", "2i", 0.3979, 0.7716, 0.1849], ["C", "2i", 0.4196, 0.7165, 0.5835], ["C", "2i", 0.4605, 0.2508, 0.8901], ["H", "2i", 0.0347, 0.9709, 0.5806], ["H", "2i", 0.0135, 0.1581, 0.9606], ["H", "2i", 0.0669, 0.4249, 0.864], ["H", "2i", 0.1046, 0.9087, 0.7635], ["H", "2i", 0.1165, 0.4435, 0.7428], ["H", "2i", 0.1485, 0.714, 0.9873], ["H", "2i", 0.2017, 0.7662, 0.3554], ["H", "2i", 0.262, 0.6658, 0.836], ["H", "2i", 0.2434, 0.2542, 0.1131], ["H", "2i", 0.2502, 0.954, 0.2503], ["H", "2i", 0.318, 0.7771, 0.6215], ["H", "2i", 0.3196, 0.2652, 0.8574], ["H", "2i", 0.3941, 0.1164, 0.9259], ["H", "2i", 0.4117, 0.0476, 0.1509], ["H", "2i", 0.4359, 0.542, 0.2475], ["H", "2i", 0.444, 0.6058, 0.0552], ["H", "2i", 0.4824, 0.822, 0.3809], ["H", "2i", 0.5, 0.6705, 0.637], ["H", "2i", 0.4517, 0.1546, 0.444], ["O", "2i", 0.1651, 0.2525, 0.5955], ["N", "2i", 0.047, 0.191, 0.4323]], "relaxed_in": "r²SCAN+rVV10", "starting_structure": "a measured one from the Crystallography Open Database"}, "values": {"electron_mass_mₑ": 6.5, "electron_masses_by_direction_mₑ": {"at 3° from a": 2.9, "along c": 10, "at 2° from the normal to the ac plane": "over 50"}, "electron_density_of_states_mass_mₑ": 6.0, "effective_density_of_conduction_states_at_300_K_per_cm3": 3.7e+20, "conduction_bottom_at": "zone-boundary point k = (0.5, 0, 0)", "distance_to_the_next_conduction_band_eV": 0.31, "hole_mass_mₑ": 6.0, "hole_masses_by_direction_mₑ": {"at 2° from a": 2.4, "at 9° from [01−1]": 20, "at 26° from the normal to the ac plane": 31}, "hole_density_of_states_mass_mₑ": 5.3, "effective_density_of_valence_states_at_300_K_per_cm3": 3.1e+20, "valence_top_at": "zone-boundary point k = (0, 0.5, −0.5)", "distance_to_the_next_valence_band_eV": 0.24}, "ground_state": {"method": "r²SCAN+rVV10", "program": "dft", "energy_above_hull_meV_per_atom": 155, "magnetic_order": "none"}, "notes_on_the_results": {"notes": ["Electrons, whose edge lies at the zone-boundary point k = (0.5, 0, 0): 2.85 mₑ at 3° from a, 10.4 along c and 61 at 2° from the normal to the ac plane, with a harmonic mean of 6.47. Their density-of-states mass, with all bands and valleys, is 6.00 mₑ. At the edge's own wavevector, the next band lies 0.55 eV higher. Among the states within 0.1 eV of the edge, that vertical distance falls to about 0.31 eV.", "The remaining notes are on the crystal's structure and ground state.", "Its volume ends 7% smaller than in the measured structure from which it began. The calculation leaves out thermal and zero-point expansion."], "on_the_method": {"known_error": "We have no test on crystals of molecules or on bands as narrow as its electrons' and holes', whose masses depend strongly on the functional, and whose real carriers often hop as small polarons."}}, "run_times": {"this_property": ["r²SCAN+rVV10 single point with band energies, 4 runs (72 atoms, 18 k-points): from 22 s (bands at 56 k-points) to 82 s (bands at 320 k-points) on 16 vCPUs (Intel Xeon), summing to 4.2 min.", "BoltzTraP2, band interpolation and Boltzmann transport (72 atoms, 4 bands, 317 irreducible k-points): 3 s on 4 vCPUs (Intel Xeon).", "Together these used 67 vCPU-minutes."]}}